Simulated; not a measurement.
{"formula": "MgV5O12", "space_group": "P1", "property": "lattice thermal conductivity", "of": {"temperature_K": 600}, "method": {"name": "the phonons' Boltzmann equation with three-phonon, four-phonon and isotope scattering but none by spins, and wave-like tunnelling between branches, on forces from r²SCAN+U", "program": "The DFT code, phono3py 4.13 and FourPhonon 1.3, with our own scripts for the force constants", "known_error": "In our tests near 300 K, some in PBEsol, crystals that were too anharmonic for this method or had imaginary modes came out at 0.3 to 4 times the measured value."}, "notes": ["The crystal is taken as perfectly ordered, and any mixing of its elements on one kind of site, as in a solid solution, would usually lower the conductivity, and greatly if their masses differ widely.", "The forces are those of the ferromagnetic state that was calculated, at 0 K. Heat that the spins carry is left out, and so is their scattering of phonons. That scattering would lower the lattice's part, above all where the spins are disordered. In our test at 300 K, MnF₂, MnO and MnTe, and NiO and Fe₂O₃ with a U, came out at 0.7 to 1.4 times their measured conductivities, but Cr₂O₃ at 3.4 times.", "An element's sites are numbered in the order in which the structure lists them.", "Wavevectors q are in the reciprocal axes of the conventional cell.", "The remaining notes are on the crystal's structure and ground state.", "In our tests on oxides, the gap in r²SCAN with a U missed measured ones by 0.5 eV on average, and was about as often too wide as too narrow.", "r²SCAN+U can choose the wrong magnetic order, or give one to a crystal that really has none."], "caution": "Some of these results are doubtful; see the notes after them.", "values": {"conductivity_W_per_m_K": null}, "structure": {"cell": {"a": 5.759, "b": 6.671, "c": 6.746, "alpha": 84.26, "beta": 74.37, "gamma": 75.23}, "sites": [["Mg", "1a", 0.0012, 0.0007, -0.0016], ["V", "1a", 0.4837, 0.8338, 0.1691], ["V", "1a", 0.4937, 0.3066, 0.2852], ["V", "1a", 0.5095, 0.705, 0.692], ["V", "1a", 0.9873, 0.1231, 0.4793], ["V", "1a", 0.9985, 0.5304, 0.8775], ["O", "1a", 0.0074, 0.3041, 0.9968], ["O", "1a", 0.1409, 0.9596, 0.2599], ["O", "1a", 0.2041, 0.2918, 0.4303], ["O", "1a", 0.3023, 0.541, 0.7409], ["O", "1a", 0.4032, 0.8793, 0.8807], ["O", "1a", 0.4739, 0.5433, 0.1648], ["O", "1a", 0.5274, 0.8135, 0.4586], ["O", "1a", 0.6072, 0.1014, 0.1226], ["O", "1a", 0.6912, 0.2736, 0.4476], ["O", "1a", 0.8071, 0.5593, 0.7059], ["O", "1a", 0.8736, 0.7256, 0.0451], ["O", "1a", 0.993, 0.9945, 0.7006]], "relaxed_in": "r²SCAN+U (U = 1 eV on V)", "starting_structure": "a calculated one from the Materials Project"}, "ground_state": {"method": "r²SCAN+U", "program": "dft", "energy_above_hull_meV_per_atom": 43, "magnetic_order": "ferromagnetic", "kind_of_order_is_decided_in_this_method": false}, "notes_on_the_results": {"notes": ["Those differ slightly, which adds to the error of any difference between the runs, and can by itself fail a check.", "The conductivity isn't settled, since at 600 K the calculated widths of its phonons are on average 8.2% of their frequencies, and we trust this perturbation theory only up to 8%. Without four-phonon scattering, whose calculated rates are unsure once they are so high, the mean width would be 5.0%. The fitted force constants give no imaginary phonon.", "The solution itself came to 1.42 W/(m K), as a mean over directions. That and the figures below may be far off, and count as no values. In our tests, crystals that were too anharmonic mostly came out at 0.4 to 0.9 times their measured conductivities, but CuI at 4 times. The force constants were fitted to the forces in 292 randomly displaced supercells, with Born charges found by perturbation theory with PBEsol+U, on the crystal as relaxed in that, with a U of 2.4 eV on V.", "By direction, the solution came to 1.76 W/(m K) along a, 1.29 along b and 1.32 along c, and its principal values are 1.19, 1.31 and 1.77. The lowest lies 39° from the normal to a and b.", "The heat capacity is 2.80 MJ/(m³ K). In displacements as large as classical thermal motion's, the cubic forces are 24% of the harmonic ones. The strongest bonds set that figure, which says little of a loosely held atom. Over all the modes, most of which carry little heat, the phonons' widths are on average 8.2% of their frequencies, and would be 5.0% without four-phonon scattering. Four-phonon collisions make 41% of the scattering of those that carry the heat.", "Half of the heat is carried by phonons below 65 cm⁻¹, and nine tenths below 527, in a spectrum that reaches 1008 and whose widest gap runs from 600 to 671. Half is carried by free paths of over 1.8 nm, in modes that hold 1.4% of the heat capacity. Half is carried by phonons that are faster than 2.6 km/s, and half by those that live longer than 0.76 ps. These medians follow whichever modes still carry the heat, so more scattering can raise them.", "By frequency, in steps of 100 cm⁻¹ from zero, the shares of the heat are 62, 17, 7, 4, 0, 1, 1 and 5%, with 3% above 800. By branch, counted from the lowest at each wavevector, the first 6 carry 20, 22, 15, 4, 4 and 2%, and the other 48 together 33%.", "These are the 8 modes with the largest shares of the heat on this mesh of 441 wavevectors, each with its number of equivalent wavevectors, its frequency, speed and lifetime, and their joint share: branch 3 at q = (0, 0, 1/7), ×2, 44 cm⁻¹, 5.5 km/s, 4.5 ps, 3.0%; branch 2 at q = (1/9, 0, 0), ×2, 22 cm⁻¹, 3.3 km/s, 14 ps, 3.0%; branch 1 at q = (1/9, 0, 0), ×2, 20 cm⁻¹, 3.4 km/s, 10 ps, 2.3%; branch 1 at q = (0, 0, 1/7), ×2, 20 cm⁻¹, 2.8 km/s, 11 ps, 1.9%; branch 3 at q = (1/9, 0, 0), ×2, 40 cm⁻¹, 5.1 km/s, 3.6 ps, 1.9%; branch 3 at q = (0, 1/7, 0), ×2, 45 cm⁻¹, 5.3 km/s, 2.8 ps, 1.8%; branch 1 at q = (0, 1/7, 0), ×2, 20 cm⁻¹, 2.8 km/s, 9.6 ps, 1.7%; branch 2 at q = (1/9, 1/7, 0), ×2, 29 cm⁻¹, 3.3 km/s, 7.5 ps, 1.7%. The modes nearest Γ also stand for the longer waves that the mesh misses, so their shares, and those of the lowest frequencies, depend on the mesh. The four-phonon rates are sampled at random, so the lifetime and share of a mode that is scattered mostly that way can be far off.", "It would be 43% higher without four-phonon scattering, the same with one isotope of each element, and the same by relaxation times, which treat every collision as resisting the flow. Tunnelling between modes gives 54% of it, or 0.77 W/(m K), which is left out of the shares of the heat above. Our own correction for the longest sound waves, which phono3py's mesh samples poorly, gives 6% of the conductivity. In grains of 100 nm, whose walls scatter every phonon, it is 1.37 W/(m K), or 96% as much. That includes 0.77 W/(m K) of tunnelling, which was calculated again with the walls' scattering added to the modes' widths. Of the heat in those grains, tunnelling aside, half is carried below 73 cm⁻¹ and nine tenths below 584, and the lowest three branches carry 53%. With tunnelling, the conductivity within such a grain is 1.68 W/(m K) along a, 1.25 along b and 1.27 along c. Tunnelling isn't calculated again for the mean values without four-phonon scattering and with one isotope of each element, but is held at 0.77 W/(m K).", "By the fitted force constants, the lowest optical mode at Γ is 77 cm⁻¹, with 57% of its kinetic energy on O (11% on O1 and 11% on O12) and 43% on V (12% on V4 and 11% on V5); and the lowest mode of the waves that double the cell, at q = (1/2, 1/2, 0), is 24 cm⁻¹, with 55% of its kinetic energy on O and 40% on V. Under 40 cm⁻¹ the fit can be off by tens of cm⁻¹, and can hide a weak instability. A mode can be low because its atoms are heavy, so these shares needn't show which atom is held most loosely.", "At 600 K its phonons are strongly damped. Heat then also shifts their frequencies, which is left out, and can change the value by a third or more.", "A separate calculation of its harmonic spectrum, by frozen waves, found no imaginary mode at its own wavevectors.", "The remaining notes are on the crystal's structure and ground state.", "The magnetic order is undecided, since the lowest states are too close to rank with confidence.", "The gap depends on the order: in r²SCAN+U and on the same k-points, another state, with opposed spins and no net moment, has a gap that is 0.06 eV wider."]}, "run_times": {"this_property": ["Drawing of randomly displaced supercells: 6 s on 4 vCPUs (AMD EPYC).", "r²SCAN+U single point, 162 runs (spin-polarised): from 44 s (54 atoms, 2×2×2 k-mesh) to 13 min (90 atoms, 12 k-points) on 4 vCPUs, summing to 9.5 h.", "r²SCAN+U single point, 112 runs (spin-polarised): from 17 s (54 atoms, 2×2×2 k-mesh) to 2.9 min (90 atoms, 18 k-points) on 16 vCPUs, summing to 1.8 h.", "r²SCAN+U single point, 22 runs (spin-polarised): from 5 s (72 atoms, 2×2×2 k-mesh) to 11 s (90 atoms, 4 k-points) on one H100 GPU, summing to 2.2 min.", "r²SCAN+U single point (72 atoms, 12 k-points, spin-polarised): 14 s on one H100 GPU.", "r²SCAN+U single point, 2 runs (spin-polarised): 1.9 min (54 atoms, 9 k-points) and 4.3 min (90 atoms, 2×2×2 k-mesh) on 16 vCPUs (AMD EPYC).", "r²SCAN+U single point (72 atoms, 9 k-points, spin-polarised): 17 min on 4 vCPUs (AMD EPYC 9R45).", "PBEsol+U single point, 5 runs (18 atoms, spin-polarised): from 11 s (24 k-points, light settings) to 61 s (175 k-points) on 4 vCPUs, summing to 2.0 min.", "PBEsol+U single point (18 atoms, 192 k-points, spin-polarised): 25 s on 16 vCPUs (AMD EPYC).", "PBEsol+U search for the lowest filling of the orbitals, 2 runs (18 atoms, 12 k-points, spin-polarised, light settings): 22 s to 1.7 min each on 4 vCPUs.", "PBEsol+U relaxation (18 atoms, 80 k-points, spin-polarised, 9 steps): 88 s on 4 vCPUs (Intel Xeon 6975P-C).", "PBEsol+U single point with band energies (18 atoms, 175 k-points, bands at 297 k-points, spin-polarised): 6 s on one H100 GPU.", "PBEsol+U single point with band energies (18 atoms, 175 k-points, bands at 45 k-points, spin-polarised): 40 s on 16 vCPUs (AMD EPYC).", "PBEsol+U single point with band energies (18 atoms, 175 k-points, bands at 30 k-points, spin-polarised): 77 s on 4 vCPUs (Intel Xeon 6975P-C).", "PBEsol+U DFPT permittivity and Born charges with their ground state (18 atoms, 175 k-points, further k-points of its own for the field's response, spin-polarised): 2.2 min on 16 vCPUs (AMD EPYC).", "phono3py and FourPhonon, phonon Boltzmann transport with three-phonon scattering and randomly sampled four-phonon processes, after a fit of force constants to given forces (18 atoms, 441 three-phonon q-points): 45 min on 32 vCPUs (Intel Xeon).", "Together these used 96 vCPU-hours and 2.5 min of an H100."]}}